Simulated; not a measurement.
{"subject": "Diffusion of one Mo adatom on Ru(0001) with Sn in a quarter of its top layer", "series": ["Adatoms on Ru(0001) with Sn in a quarter of its top layer, in which the adatom changes", "Mo adatoms on Ru(0001), with a solute in a quarter of its top layer, in which the solute changes"], "substrate": "The cell has Ru₆₀Sn₄ and one adatom, in 10.76 × 10.76 Å at 60°, and is 21.9 Å high. It was cut from the hcp crystal (a = 2.691 Å in PBEsol, and r²SCAN+rVV10's c/a of 1.577), with close-packed rows along x, and its lowest 32 atoms are held. The added element's arrangement is a chosen model, p(2×2), and wasn't compared with others, such as mixed, clustered or misfitted ones. The clean slab was relaxed in each semilocal method, also from one random shake, which found nothing lower by over 0.02 eV. No other reconstruction was tried, whatever the real face does.", "method": {"PBEsol": "Plane-wave PAW in the DFT code, with a cutoff of 420 eV (the middle of a smooth one), 3 × 3 k-points centred on Γ, Gaussian smearing of 0.15 eV extrapolated to zero, and a dipole correction. Spin is collinear, with a free moment. Each site and saddle is converged to 0.03 eV/Å on DFT's own forces, and each saddle's DFT curvature along its path is negative or nearly zero, unless a doubt says otherwise. Forces had an SCF tolerance of 1e-6 eV an atom, which is looser than the default. Each energy had the default, and the program's search for lower electronic states. In a magnetic slab that search keeps the order of the slab's moments.", "r²SCAN+rVV10": "Converged in the same way at its own lattice constant (+0.2%), with a cutoff of 450 eV. Its points began at PBEsol's, and it had no search of its own for other sites or paths.", "RPBE": "Converged in the same way at its own lattice constant (+1.6%), with a cutoff of 420 eV. Its points began at PBEsol's, and it had no search of its own for other sites or paths.", "search": "The learned potential PET-MAD-S v1.6.0 and then PET-OMAD-S v1.0.0, corrected to this case's 28 PBEsol points, proposed the structures. From 9 unlike places it found 2 sites and traced 1 path between sites, and 1 exchange with one surface atom, of which DFT followed the lowest if it came within about 0.6 eV of the hops. Every energy here is DFT's, but which sites a saddle joins, and the stability of each point in other directions, rest on that corrected potential.", "left_out": "The energies have no zero-point or thermal part, and no spin–orbit coupling. The cell is neutral, and the surface has no defects but those named."}, "known_errors": ["No measurement on a strained, capped, alloyed or partly covered metal was compared. Against 87 measured barriers on flat faces, mostly of metals, r²SCAN+rVV10's median error is 26% (0.08 eV), more often too high than too low, which misses our mark of 20%. Between cases that share an adatom or a substrate and differ by over 0.1 eV, it has the right order in 169 of 186 pairs, with a mean error of 47% of the mean difference. The measurements have errors too, and those of different laboratories sometimes differ severalfold. On the 67 that all three have, the median errors are 25% in r²SCAN+rVV10, 26% in PBEsol and 19% in RPBE.", "Against 26 measured adsorption energies of metal atoms, nearly all on metals, r²SCAN+rVV10's median error is 26% (0.53 eV; always guessing the measured median gives 15%), and it binds too strongly in 21. That misses our mark of 10%.", "A harder search from other starts, begun on another potential, was made for 24 random cases of this sort. It changed none of 31 barriers by over 0.03 eV, and 2 more had a value in only one of the searches. Rearranged structures are only met by chance, and it met one over 0.1 eV below the usual search's lowest in 1 of those cases. In one its lowest site was 1.6 eV (20%) higher.", "In 15 random cases on flat metals, two more layers with a finer k-mesh and more vacuum changed barriers by a mean of 0.01 eV (2% of their mean size) and at most 0.03 eV, and adsorption energies by a mean of 0.04 eV (1% or less of their mean size) and at most 0.14 eV. In 1 case the larger cell gave no barrier. In one more the two cells' lowest sites were unlike structures, 2.8 eV apart.", "In 11 random cases on flat metals, a wider cell changed barriers by a mean of 0.01 eV (3% of their mean size) and at most 0.07 eV, and adsorption energies by a mean of 0.04 eV (1% of their mean size) and at most 0.11 eV. In one more the two cells' lowest sites were unlike structures, 1.1 eV apart."], "meanings": "An adsorption energy is from the clean slab and the free atom, and is negative where the atom binds. A barrier for hopping is the highest saddle on the lowest route that was found from the adatom's lowest site to a copy of it, less that site's energy. A structure counts as rearranged, and not as a site, if an atom of the slab has left its place, or if the adatom lies over 2 Å below where it would touch the slab from above (by covalent radii). In an exchange the adatom takes a surface atom's place, and that atom becomes the adatom. Its barrier also counts from the lowest site.", "doubts": ["Some of these results are doubtful; see the notes after them."], "energies_eV": {"barrier for hopping, in the easiest direction": {"PBEsol": 1.681, "r²SCAN+rVV10": 1.65, "RPBE": 1.562}, "barrier for exchange with a surface atom": {"PBEsol": 1.966, "r²SCAN+rVV10": 1.875, "RPBE": 1.717}, "adsorption energy": {"PBEsol": -5.608, "r²SCAN+rVV10": -4.374, "RPBE": -4.322}, "energy after an exchange, from the adatom's lowest site": {"PBEsol": -1.798}}, "agreement_between_methods": ["The barrier for hopping spans 0.119 eV among these 3 methods, or 7% of their mean size.", "The adsorption energy spans 1.286 eV among these 3 methods, or 27% of their mean size.", "Of the easiest hop and exchange, the easiest hop is lower in PBEsol, r²SCAN+rVV10 and RPBE.", "They agree on the sign of each energy that more than one of them gives."], "rates_per_second": {"about": "At 25, 100, 250 and 400 °C, for crossing one copy of that saddle from the site that its barrier counts from, by transition-state theory with no tunnelling or recrossing. Every method takes PBEsol's prefactors, which treat the adatom alone, on a held slab, as a quantum harmonic oscillator. The prefactors haven't been checked against measurements, and an error of 0.1 eV in a barrier changes a rate 49-fold at 25 °C and 5.6-fold at 400 °C.", "hopping, in the easiest direction": {"prefactor": "3.2e12, 3.2e12, 3.2e12, 3.2e12 (from vibrations of 3.9, 3.9 and 7.4 THz at the site, and 4.7 and 7.5 THz across the saddle)", "PBEsol": "1.2e-16, 6.3e-11, 2.0e-4, 8.2e-1", "r²SCAN+rVV10": "4.1e-16, 1.7e-10, 4.0e-4, 1.4e0", "RPBE": "1.3e-14, 2.5e-9, 2.8e-3, 6.4e0", "fastest_over_slowest": "1.0e2, 40, 14, 7.8"}, "exchange with a surface atom": {"prefactor": "3.2e12, 3.2e12, 3.2e12, 3.2e12 (assumed to be that for hopping in the easiest direction, so these rates may be tenfold off or more)", "PBEsol": "1.9e-21, 8.9e-15, 3.7e-7, 6.1e-3", "r²SCAN+rVV10": "6.5e-20, 1.5e-13, 2.7e-6, 2.9e-2", "RPBE": "3.0e-17, 2.1e-11, 9.1e-5, 4.4e-1", "fastest_over_slowest": "1.6e4, 2.3e3, 2.5e2, 73"}}, "routes_in_PBEsol": {"barrier for hopping, in the easiest direction": "Routes of this height span the whole plane. On the corrected potential one of them has 2 moves, of 3.1 and 3.1 Å, and advances by (2.7, -4.7) Å.", "barrier for exchange with a surface atom": "On the corrected potential the Sn atom that is pushed out ends 5.1 Å from where the adatom was."}, "sites_and_saddles_in_PBEsol": {"lowest site": {"place": "an hcp hollow (above an atom of the second layer)", "nearest_neighbours_A": "3 Ru at 2.32", "height_over_the_clean_slab's_outermost_atom_A": 1.13, "most_displaced_atom_of_the_slab": "Ru, by 0.16 Å", "adatom's_Bader_charge_e": 0.43, "adatom's_Hirshfeld_moment_muB": 0.0, "change_in_the_work_function_eV": -0.52, "atoms_around_the_adatom_A": "Mo 0.00 0.00 0.00; Ru 1.45 -0.84 -1.60; Ru -1.46 -0.84 -1.60; Ru 0.00 1.68 -1.60; Sn 2.73 1.57 -1.08; Sn -2.73 1.57 -1.08; Sn 0.00 -3.15 -1.08; Ru 0.00 0.00 -3.75"}, "saddle of the hop": {"energy_over_the_lowest_site_eV": 1.681, "place": "0.5 Å from a bridge", "nearest_neighbours_A": "1 Ru at 2.14", "height_over_the_clean_slab's_outermost_atom_A": 1.26, "most_displaced_atom_of_the_slab": "Sn, by 0.37 Å", "adatom's_Bader_charge_e": 0.37, "adatom's_Hirshfeld_moment_muB": 0.0, "change_in_the_work_function_eV": -0.51, "adatom's_rough_share_of_the_motion_along_the_path": 0.88, "atoms_around_the_adatom_A": "Mo 0.00 0.00 0.00; Ru -1.00 0.01 -1.90; Sn 2.25 0.06 -1.34; Ru 0.58 -2.12 -1.66; Ru 0.56 2.22 -1.73; Sn -3.47 0.02 -0.99; Ru -2.19 -2.36 -1.82; Ru -2.22 2.41 -1.76; Ru 0.57 0.78 -3.89"}, "saddle of the exchange": {"energy_over_the_lowest_site_eV": 1.966, "nearest_neighbours_A": "2 Ru at 2.23", "height_over_the_clean_slab's_outermost_atom_A": 0.81, "most_displaced_atom_of_the_slab": "Sn, by 1.85 Å, with its neighbours 2 Ru at 2.61, 1 Mo at 2.68 Å", "adatom's_Bader_charge_e": 0.5, "adatom's_Hirshfeld_moment_muB": 0.0, "change_in_the_work_function_eV": -0.32, "adatom's_rough_share_of_the_motion_along_the_path": 0.69, "atoms_around_the_adatom_A": "Mo 0.00 0.00 0.00; Ru 1.46 1.04 -1.33; Ru -1.46 1.04 -1.33; Sn 0.00 -2.62 0.55; Ru -2.45 -1.43 -1.30; Ru 2.45 -1.43 -1.30; Ru 0.00 3.31 -1.33; Ru -1.32 -0.61 -3.41; Ru 1.32 -0.61 -3.41; Ru 0.00 1.75 -3.44; Ru 1.35 -3.71 -1.40; Ru -1.35 -3.71 -1.40"}, "end of the exchange": {"energy_over_the_lowest_site_eV": -1.798, "nearest_neighbours_A": "1 Ru at 2.58, 2 Ru at 2.60, 2 Ru at 2.63, 2 Ru at 2.65, 2 Ru at 2.69", "height_over_the_clean_slab's_outermost_atom_A": -0.52, "most_displaced_atom_of_the_slab": "Sn, by 3.23 Å, with its neighbours 2 Ru at 2.65, 1 Ru at 2.87 Å", "place": "in the place of the atom that it pushed out", "adatom's_Bader_charge_e": 0.71, "adatom's_Hirshfeld_moment_muB": 0.0, "change_in_the_work_function_eV": 0.04, "atoms_around_the_adatom_A": "Mo 0.00 0.00 0.00; Ru -1.33 0.77 -2.08; Ru 1.34 0.76 -2.09; Ru 0.02 -1.54 -2.09; Ru -1.29 2.30 -0.02; Ru -2.63 -0.03 -0.02; Ru 1.32 2.29 -0.02; Ru -1.33 -2.29 -0.02; Ru 2.69 0.06 -0.02; Ru 1.29 -2.36 -0.02; Sn 2.42 -1.40 2.18; Ru 0.01 3.10 -2.07; Ru -2.68 -1.56 -2.07; Ru 2.71 -1.57 -2.06"}, "other site 1": {"energy_over_the_lowest_site_eV": 0.352, "place": "an fcc hollow (above no atom of the second layer)", "nearest_neighbours_A": "3 Ru at 2.31", "height_over_the_clean_slab's_outermost_atom_A": 1.16, "most_displaced_atom_of_the_slab": "Ru, by 0.24 Å", "adatom's_Bader_charge_e": 0.44, "adatom's_Hirshfeld_moment_muB": 0.0, "change_in_the_work_function_eV": -0.46, "atoms_around_the_adatom_A": "Mo 0.00 0.00 0.00; Ru 1.49 0.86 -1.54; Ru 0.00 -1.72 -1.54; Ru -1.49 0.86 -1.54; Sn 2.72 -1.57 -1.12; Sn -2.72 -1.57 -1.12; Sn 0.00 3.14 -1.12; Ru 1.34 -0.77 -3.78; Ru 0.00 1.55 -3.78; Ru -1.34 -0.77 -3.78"}}, "clean_surface": {"work_function_eV": {"PBEsol": 4.64, "r²SCAN+rVV10": 4.7, "RPBE": 4.37}, "top_layer's_d_band_centre_from_the_Fermi_level_eV": {"PBEsol": {"Ru": -1.47}}, "largest_Hirshfeld_moment_of_an_atom_muB": {"PBEsol": 0.0, "r²SCAN+rVV10": 0.63, "RPBE": 0.0}}, "free_atom": {"moment_muB": {"PBEsol": 6.0, "r²SCAN+rVV10": 6.0, "RPBE": 6.0}}, "notes_on_the_results": {"doubts": ["The clean slab is magnetic in r²SCAN+rVV10 (up to 0.63 μB on an atom), but not in PBEsol and RPBE. That magnetism may be an error of the functional, which its values then carry."]}, "run_times": ["r²SCAN+rVV10 relaxation of a bulk metal in the DFT code (2 atoms): 12 s on 8 vCPUs (AMD EPYC).", "r²SCAN+rVV10 relaxation of a clean slab (64 atoms): 937 s on 16 vCPUs (AMD EPYC).", "PBEsol relaxation of a bulk metal in the DFT code (2 atoms): 8 s on 8 vCPUs (AMD EPYC).", "PBEsol relaxation of a clean slab, 2 runs (64 atoms): 33 to 207 s each on 16 vCPUs (AMD EPYC).", "search for sites and paths on the learned potential PET-MAD-S v1.6.0 (65 atoms): 334 s on 8 vCPUs (AMD EPYC).", "PBEsol single points that steer the search in the DFT code, 8 runs (65 atoms): 95 to 199 s each on 16 vCPUs (AMD EPYC, Intel Xeon).", "search for sites and paths on the learned potential PET-OMAD-S v1.0.0, corrected to the DFT points so far, 3 runs (65 atoms): 132 to 213 s each on 8 vCPUs (AMD EPYC).", "PBEsol points that settle a minimum, and its search for lower states, in the DFT code, 3 runs (65 atoms): 826 to 4,545 s each on 16 vCPUs (Intel Xeon).", "PBEsol points that settle a saddle, and its search for lower states, in the DFT code, 2 runs (65 atoms): 431 to 5,748 s each on 16 vCPUs (AMD EPYC, Intel Xeon).", "PBEsol single point of a clean slab, with the search for lower states, in the DFT code (64 atoms): 202 s on 16 vCPUs (AMD EPYC).", "PBEsol states of a free atom in the DFT code (1 atoms): 10 s on 8 vCPUs (AMD EPYC).", "PBEsol single points for the adatom's vibrations in the DFT code, 2 runs (65 atoms): 151 to 227 s each on 16 vCPUs (AMD EPYC, Intel Xeon).", "r²SCAN+rVV10 single point of a clean slab, with the search for lower states, in the DFT code (64 atoms): 313 s on 16 vCPUs (AMD EPYC).", "r²SCAN+rVV10 states of a free atom in the DFT code (1 atoms): 25 s on 8 vCPUs (AMD EPYC).", "r²SCAN+rVV10 points that settle a minimum, and its search for lower states, in the DFT code (65 atoms): 680 s on 16 vCPUs (Intel Xeon).", "r²SCAN+rVV10 points that settle a saddle, and its search for lower states, in the DFT code, 2 runs (65 atoms): 647 to 1,117 s each on 16 vCPUs (AMD EPYC).", "RPBE relaxation of a bulk metal in the DFT code (2 atoms): 8 s on 8 vCPUs (AMD EPYC).", "RPBE relaxation of a clean slab, 2 runs (64 atoms): 60 to 237 s each on 16 vCPUs (AMD EPYC).", "RPBE single point of a clean slab, with the search for lower states, in the DFT code (64 atoms): 210 s on 16 vCPUs (AMD EPYC).", "RPBE states of a free atom in the DFT code (1 atoms): 9 s on 8 vCPUs (AMD EPYC).", "RPBE points that settle a minimum, and its search for lower states, in the DFT code (65 atoms): 725 s on 16 vCPUs (AMD EPYC 9755).", "RPBE points that settle a saddle, and its search for lower states, in the DFT code, 2 runs (65 atoms): 444 to 718 s each on 16 vCPUs (AMD EPYC)."]}